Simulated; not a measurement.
{"formula": "La2Co2Zn2C", "space_group": "C2/m", "property": "magnetic ground state among collinear orders", "method": {"name": "r²SCAN", "program": "dft", "known_error": "On metals of V to Ni other than oxides and halides in our tests, it told rightly whether a magnet has a net moment or is an antiferromagnet in 82 of 96, made strong magnets' net moments 14% too large on average, and gave moments to 13 of 22 that have no magnetic order. Its competing phases and elements may have used any of our builds. Put on one zero, their energies agreed within 0.13 meV per atom in nine of ten, but about one magnetic run in fifty ended in another state."}, "notes": ["The moments are spins alone, and a site's is that within a sphere whose radius is about 0.4 of its atom's shortest bond.", "r²SCAN puts the magnetic metals Cr, Fe and Co too low in energy beside many of their compounds, so one that has been made can seem unstable, most of all where that element is among its competing phases.", "Plain r²SCAN's moments in the antiferromagnetic metals that we tested were about right where the measured ones are large, but 1 to 2 μB too high where those are about 2 μB or less. Plain r²SCAN also gives moments, small or large, to many metals that have no magnetic order."], "caution": "Some of these results are doubtful; see the notes after them.", "structure": {"cell": {"a": 11.238, "b": 4.163, "c": 7.34, "beta": 130.79}, "sites": [["La", "4i", 0.4509, 0, 0.1885], ["Co", "4i", 0.1878, 0, 0.2876], ["Zn", "4i", 0.1719, 0, 0.6085], ["C", "2a", 0, 0, 0]], "relaxed_in": "r²SCAN", "starting_structure": "a calculated one from the Alexandria database"}, "values": {"magnetic_order": "antiferromagnetic", "kind_of_order_is_decided_in_this_method": true, "net_moment_μB_per_formula_unit": 0.0, "site_moments_μB": {"La": [0.03, -0.03], "Co": [0.88, -0.88], "Zn": [0.03, -0.03]}, "list_of_orders": [{"order": "the ground state's order (spins opposed in none of the Co–Co pairs at 3.21 Å and all at 3.52 Å)", "energy_meV_per_magnetic_atom": -30}, {"order": "spins opposed in half of the Co–Co pairs at 3.21 Å and all at 3.52 Å", "energy_meV_per_magnetic_atom": -19.2}, {"order": "spins opposed in all of the Co–Co pairs at 3.21 Å and all at 3.52 Å", "energy_meV_per_magnetic_atom": -15.5}, {"order": "no moments", "energy_meV_per_magnetic_atom": 0}]}, "ground_state": {"method": "r²SCAN", "program": "dft", "energy_above_hull_meV_per_atom": 77}, "notes_on_the_results": {"notes": ["By their coarse meshes of k-points, the list's energies can be several meV off.", "Spins are parallel out to 3.21 Å, and opposed in all of the Co–Co pairs at 3.52 Å and in none at 4.16 Å. The spins form (001) layers 2.4 to 3.2 Å apart, two up and two down.", "This is the lowest state found from 20 collinear starts. The list's distances and energies, per Co, are from rougher runs with fewer k-points, on one structure close to the final one. With the two compared states relaxed and with the full k-points, this state lies 21 meV per Co below the state without moments."]}}